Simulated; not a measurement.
{"formula": "InGa3N4", "space_group": "P-43m", "property": "vacancy", "of": {"defect": "N vacancy", "charge": 0}, "method": {"name": "r²SCAN supercell, relaxed in a fixed cell", "program": "dft", "known_error": "In 25 pure metals the vacancy's energy was 0.3 eV from the measured one on average and up to 1.1 eV off, and five vacancies other than O's in compounds with a gap were 0.2 to 1.1 eV too low; no alloy or metallic compound was checked, and of magnetic compounds only two oxides, whose O vacancies were 0.3 and 0.9 eV too high."}, "notes": ["It is in a supercell of 72 atoms that repeats every 10.3 Å.", "In the compound the chemical potential of N is at most its element's, and wherever it is lower, the vacancy costs less by as much.", "This functional tends to spread electrons that may really be localised, with a distortion and a deep level, and no starting structure was made to localise a single one.", "Only the neutral defect was calculated, though in a crystal with a gap a charged one may cost less.", "The remaining notes are on the crystal's structure and ground state.", "The gap in r²SCAN is typically 20 to 30% too narrow, by our tests."], "caution": "Some of these results are doubtful; see the notes after them.", "values": {"formation_energy_with_its_atom_put_in_its_element_eV": 2.22, "the_same_with_no_atom_moved_eV": 2.62, "element_as": "N₂ molecules", "change_of_net_moment_muB": null}, "structure": {"cell": {"a": 4.623}, "sites": [["In", "1a", 0, 0, 0], ["Ga", "3c", 0, 0.5, 0.5], ["N", "4e", 0.2645, 0.2645, 0.2645]], "relaxed_in": "r²SCAN", "starting_structure": "a calculated one from the Alexandria database"}, "ground_state": {"method": "r²SCAN", "program": "dft", "energy_above_hull_meV_per_atom": 55, "magnetic_order": "none"}, "notes_on_the_results": {"notes": ["Relaxing moves the nearest atoms: 3 Ga by 0.13 Å outwards on average; 1 In by 0.40 Å inwards.", "It has no moment in this cell, where both spins share an odd number of electrons equally, though a lone vacancy would have at least one unpaired. The crystal's gap in r²SCAN is 1.37 eV, and the vacancy leaves 1.0 electrons in the conduction band or near it. Electrons or holes crowd the band of so small a cell, and an estimate of that, 0.80 eV, has been taken off the energy. Even so, the vacancy's energy can lie 0.5 eV from a lone one's.", "A learned potential (PET-OMat) gave DFT its first guess, and found no other low minimum by pushing the atoms around this vacancy. From the undistorted crystal, DFT reached the same energy."]}, "run_times": {"this_property": ["The learned potential PET-OMat, relaxations of a supercell with a vacancy (71 atoms, 1 defect position): 60 s on 16 vCPUs (AMD EPYC).", "r²SCAN relaxation in a fixed cell, 5 runs (9 k-points): from 27 s (71 atoms, 4 steps) to 68 s (71 atoms, spin-polarised, 5 steps) on 16 vCPUs (AMD EPYC), summing to 3.7 min.", "r²SCAN single point, 6 runs (71 atoms, spin-polarised): from 33 s (9 k-points) to 75 s (3×3×3 k-mesh) on 16 vCPUs (AMD EPYC), summing to 4.3 min.", "r²SCAN single point, 2 runs (8 atoms): 3 s (81 k-points) and 17 s (243 k-points) on 4 vCPUs (Intel Xeon 6975P-C).", "Together these used 2.4 vCPU-hours.", "Its runs, timed or not, include those on the perfect crystal, but not any shared ones behind its element's energy."]}}